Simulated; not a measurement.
{"what": "The least recoil energy that knocks H off a surface, as in sputtering and in the ion step of plasma atomic layer etching", "surface": "InP(100)-(2×2), ending in P dimers with one H each", "kick": "It's given to the H atom, along the outward normal.", "series": "Other records change the material, its ending, the modifier, its coverage, the kicked atoms or the angle.", "method": "Born–Oppenheimer molecular dynamics in plane-wave PAW DFT, with r²SCAN in VASP, a cutoff of 400 eV and no dipole correction. It has a shifted 2×2 mesh, Gaussian smearing of 0.08 eV, whose free energy it follows, and the PAW files H, In_d and P.", "search": "The kicked atoms are given one common velocity, and the rest start still, at 0 K. Velocity Verlet moves them on VASP's forces, with no thermostat and a time step that keeps each move under about 0.1 Å. As bonds stretch, the electrons are solved again from spin-polarised starts, and a lower state is taken. A trial near the threshold then goes back to about where that state became the lower. The energy that it still gains is added to the outward motion of the kicked atoms and their ligands. A trial ends once the leading atom has turned back, or has come clear, with whatever it carries, by 2.5 Å more than the covalent radii's sum and at least 4 Å, or by 0.8 Å less once it's over the whole slab and pulled by under 0.2 eV/Å. One that does neither in 1.6 ps or 700 steps, or that nears the slab's next image, counts as not leaving. One that is clear counts as leaving if it has energy to spare. That is its kinetic energy along the normal, less the binding that remains and the numerical drift of the total energy, of which a hot molecule, or one with atoms that weren't kicked, is charged only its rise's share. The binding comes from the slab and the fragment calculated apart, each neutral and as it stands. Kicks are tried until one that takes it off and one that doesn't lie within 6%. That assumes that a stronger kick never does less, which can fail where the atom runs into others or can take them with it. Where that seemed likely, a weaker kick was tried too.", "limits": "This is one site and one direction, and counts only the first flight. What leaves is taken to be neutral, and the electrons stay in their lowest state that was found. Their total spin is free to change, which a real flight may be too quick for, and would then cost more. There are no vibrations, which would spread the threshold, and no spin–orbit coupling, which would lower it for a heavy open-shell atom. It isn't the ion energy at which sputtering begins, since an ion passes on only part of its energy, and that has to be turned outwards.", "check_against_measurements": "Three thresholds in r²SCAN were checked against electron-beam damage. A threshold's largest part is the energy to free an atom, which was checked by 24 elements' cohesive energies, without zero-point or spin–orbit terms. In r²SCAN those are a mean of 0.36 eV (6%) off, and the differences between elements 0.51 eV (25%), of which 94% have the right sign. The three thresholds meet the marks that were set beforehand, and those differences miss theirs, of 20%. Neither check has a surface of this sort, so it's unchecked.", "slab": "In₃₂H₈P₄₀, over 139 Å². The slab was cut from the bulk crystal, with 9 atomic layers and a back of P dimers with one H each, which fills its bands. The lowest 4 layers and their H are held. Its lattice is r²SCAN+rVV10's, from our DFT code. Its free atoms were relaxed in r²SCAN in VASP, to a largest force of 0.03 eV/Å.", "threshold_in_r²SCAN": {"eV": 3.44, "between_eV": [3.348, 3.532], "found": "as the middle of those two kicks, to within 2.7%", "the_H_leaves_just_above_it_as": "H", "ratio_to_the_frozen_removal_energy": 1.02}, "the_kicked_atoms": {"about": "In r²SCAN, before the kick. Bonds are judged by distance, up to 1.25 times the covalent radii's sum, but none is counted between a compound's cations, and only one for an H on a non-metal. Bader's charges scatter by about 0.1 e between like atoms.", "kicked_mass_Da": 1.0, "depth_of_the_H_under_the_highest_atom_Å": 0.0, "bonds_to_the_rest_Å": {"H–P": [1.41]}, "Bader_charges_e": {"the_kicked_H": -0.42, "mean_of_the_atoms_that_hold_it": {"P": 0.05}}, "the_slab's_gap_on_these_k_points_eV": 1.34}, "frozen_removal_energy": {"about": "The energy to take the kicked atoms far away with every atom frozen, theirs and the slab's, as single points on the r²SCAN structure. The slab and the free atoms are each neutral, and each the lowest that a few starting spins led to. The other methods start from r²SCAN's electronic states, and only rVV10 has long-range dispersion. Nothing relaxes, so it's more than a desorption energy.", "eV": {"r²SCAN": 3.36, "r²SCAN+rVV10": 3.38, "PBEsol": 3.4, "RPBE": 3.19, "HSE06": 3.39}, "the_methods": "agree that it costs energy", "spread_eV": 0.21, "spread_%_of_r²SCAN's": 6.2, "moments_in_r²SCAN_μB": {"free H": 1, "the slab that is left": 1.0}}, "trials_in_r²SCAN": [{"kick_eV": 3.348, "outcome": "the H turned back", "after_fs": 37, "steps_calculated": 32, "highest_rise_Å": 1.91, "gained_by_changes_of_spin_state_eV": 0.03, "drift_of_the_total_energy_%_of_the_kick": -0.1}, {"kick_eV": 3.532, "outcome": "H leaves", "after_fs": 18, "steps_calculated": 26, "highest_rise_Å": 2.06, "kinetic_energy_along_the_normal_eV": 0.17, "binding_that_remains_eV": 0.08, "spare_eV": 0.08, "gained_by_changes_of_spin_state_eV": 0.03, "drift_of_the_total_energy_%_of_the_kick": 0.0}, {"kick_eV": 5.008, "outcome": "H leaves", "after_fs": 9, "steps_calculated": 24, "highest_rise_Å": 2.04, "kinetic_energy_along_the_normal_eV": 1.68, "binding_that_remains_eV": 0.08, "spare_eV": 1.6, "gained_by_changes_of_spin_state_eV": 0.04, "drift_of_the_total_energy_%_of_the_kick": 0.1}], "the_slowest_flight_that_left": {"about": "In r²SCAN, after the kick of 3.532 eV. The rise, the kinetic energy and the pull are along the normal, for the centre of mass of the kicked atoms with any ligands that hung on them, less any that have broken away. Their moment is that within the PAW spheres, which hold only part of it.", "columns": ["fs", "rise_Å", "kinetic_energy_eV", "the_cell's_potential_energy_eV", "pull_back_eV_per_Å", "moment_μB"], "rows": [[2.22, 0.53, 2.27, 1.27, 3.24, 0.0], [5.36, 1.05, 0.86, 2.63, 1.66, 0.25], [10.44, 1.55, 0.34, 3.12, 0.57, 0.34], [18.03, 2.06, 0.17, 3.28, 0.19, 0.37]], "hardest_pull_eV_per_Å": 3.24, "at_a_rise_of_Å": 0.53, "as_H_comes_clear": {"angle_from_the_normal_deg": 17, "kinetic_energy_of_its_sideways_motion_eV": 0.02, "kinetic_energy_of_the_slab_eV": 0.07, "largest_move_of_an_atom_of_the_slab_Å": 0.08}}, "least_energy_of_a_particle_that_could_give_the_kick": {"about": "By the kinematics of one elastic head-on collision, from the r²SCAN threshold. They hold only for one direct hit from behind the atom, as by an electron that has crossed a thin foil, and aren't thresholds for a plasma's ions.", "an_ion_eV": {"He": 5.35, "Ne": 19.0, "Ar": 35.8, "Kr": 73.2, "Xe": 114.0}, "an_electron_keV": 1.58}, "tests_of_the_method": {"The frozen removal energy in r²SCAN on a Γ-centred 3×3 mesh": {"eV": 3.36, "difference_eV": 0.0, "difference_%": 0.0}}, "structure": {"about": "In Å, with atoms counted from 0.", "cell": [[11.772, 0.0, 0.0], [0.0, 11.772, 0.0], [0.0, 0.0, 27.9]], "symbols": ["P", "P", "P", "P", "P", "P", "P", "P", "In", "In", "In", "In", "In", "In", "In", "In", "P", "P", "P", "P", "P", "P", "P", "P", "In", "In", "In", "In", "In", "In", "In", "In", "P", "P", "P", "P", "P", "P", "P", "P", "In", "In", "In", "In", "In", "In", "In", "In", "P", "P", "P", "P", "P", "P", "P", "P", "In", "In", "In", "In", "In", "In", "In", "In", "P", "P", "P", "P", "P", "P", "P", "P", "H", "H", "H", "H", "H", "H", "H", "H"], "positions": [[9.548, 3.659, 3.342], [2.102, 7.97, 2.992], [11.052, 11.055, 3.342], [0.841, 0.858, 2.992], [5.166, 5.169, 3.342], [6.727, 6.744, 2.992], [3.662, 9.545, 3.342], [7.988, 2.084, 2.992], [8.619, 5.86, 4.502], [0.21, 8.854, 4.502], [8.865, 0.208, 4.516], [11.735, 2.735, 4.516], [2.979, 6.094, 4.516], [5.849, 8.621, 4.516], [2.733, 11.746, 4.502], [6.096, 2.969, 4.502], [1.472, 4.414, 5.851], [4.414, 7.357, 6.177], [1.472, 10.3, 6.14], [4.414, 1.472, 5.81], [7.357, 4.414, 6.14], [10.3, 7.357, 5.81], [7.357, 10.3, 5.851], [10.3, 1.472, 6.177], [0.0, 5.886, 7.48], [2.943, 8.829, 7.48], [0.0, 0.0, 7.48], [2.943, 2.943, 7.48], [5.886, 5.886, 7.48], [8.829, 8.829, 7.48], [5.886, 0.0, 7.48], [8.829, 2.943, 7.48], [4.47, 4.342, 8.946], [7.429, 7.301, 8.957], [4.359, 10.372, 8.946], [7.285, 1.527, 8.957], [10.245, 4.486, 8.946], [1.4, 7.412, 8.957], [10.356, 10.228, 8.946], [1.543, 1.416, 8.957], [2.936, 5.866, 10.243], [5.892, 8.847, 10.242], [2.969, 0.004, 10.593], [5.86, 2.938, 10.593], [8.856, 5.89, 10.592], [11.746, 8.824, 10.593], [8.822, 11.753, 10.242], [0.007, 2.962, 10.243], [7.358, 4.414, 12.137], [10.301, 7.357, 12.187], [7.357, 10.3, 11.656], [10.299, 1.472, 11.609], [1.472, 4.414, 11.658], [4.414, 7.357, 11.61], [1.472, 10.299, 12.138], [4.414, 1.471, 12.186], [5.815, 6.139, 13.339], [8.573, 8.897, 13.377], [6.141, 11.703, 13.376], [8.9, 2.689, 13.34], [0.256, 5.818, 13.378], [3.014, 8.573, 13.341], [11.7, 0.254, 13.337], [2.688, 3.01, 13.379], [11.051, 3.653, 14.529], [2.114, 6.735, 14.889], [9.55, 11.061, 14.527], [0.83, 2.09, 14.887], [3.666, 5.173, 14.53], [6.716, 7.977, 14.887], [5.164, 9.539, 14.529], [7.998, 0.85, 14.886], [9.888, 3.954, 2.0], [10.712, 10.761, 2.0], [4.827, 4.875, 2.0], [4.002, 9.84, 2.0], [10.703, 3.967, 15.86], [9.896, 10.745, 15.858], [4.015, 4.857, 15.86], [4.816, 9.854, 15.86]], "held_atoms": [0, 1, 2, 3, 4, 5, 6, 7, 8, 9, 10, 11, 12, 13, 14, 15, 16, 17, 18, 19, 20, 21, 22, 23, 24, 25, 26, 27, 28, 29, 30, 31, 72, 73, 74, 75], "kicked_atoms": [76], "direction_of_the_kick": [0, 0, 1], "moves_of_over_0.2_Å_by_the_end_of_the_trial_at_3.532_eV": {"H 76": [0.24, -0.21, 2.06]}}, "run_times": ["r²SCAN relaxation in VASP (80 atoms): 787 s on 32 vCPUs (Intel Xeon).", "single point in VASP (r²SCAN), 6 runs (79 to 80 atoms): 166 to 1,414 s each on 32 vCPUs (AMD EPYC).", "single points of a free atom or molecule in VASP, in several spin states (r²SCAN) (1 atoms): 19 s on 16 vCPUs (Intel Xeon).", "a leg of a r²SCAN trajectory in VASP, 6 runs (80 atoms): 988 to 5,021 s each on 32 vCPUs (AMD EPYC, Intel Xeon).", "single points in VASP (r²SCAN, r²SCAN+rVV10, PBEsol, RPBE), 2 runs (79 to 80 atoms): 325 to 902 s each on 32 vCPUs (AMD EPYC, Intel Xeon).", "single points of a free atom or molecule in VASP, in several spin states (r²SCAN, r²SCAN+rVV10, PBEsol, RPBE) (1 atoms): 44 s on 16 vCPUs (Intel Xeon).", "r²SCAN single point in VASP, with Bader's charges by critic2 (80 atoms): 295 s on 32 vCPUs (AMD EPYC).", "single points in VASP (r²SCAN, HSE06), 2 runs (79 to 80 atoms): 3,793 to 7,675 s each on 32 vCPUs (AMD EPYC, Intel Xeon).", "single points of a free atom or molecule in VASP, in several spin states (r²SCAN, HSE06) (1 atoms): 64 s on 16 vCPUs (AMD EPYC)."]}